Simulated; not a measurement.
{"formula": "LiLa2ReO6", "space_group": "P2_1/c", "property": "electric field gradients and quadrupole couplings", "method": {"name": "r²SCAN", "program": "dft", "known_error": "In our tests on 74 crystals, none a known magnet or with a U, 83 quadrupole couplings lay typically 10% from the measured ones, but small ones can be far off, and in four salts with nearly degenerate d orbitals Fe's Mössbauer splittings were mostly 1.6 to 3 times too large."}, "notes": ["The gradients are for atoms at rest. Vzz is the tensor's principal value of largest size. A coupling is the size of eQVzz/h, for the isotope's tabulated quadrupole moment Q (Stone, IAEA, INDC(NDS)-0833, 2021). A site's number counts its element's sites in the structure's order. The gradients are calculated with harder PAW data than usual, which can change the gradients at elements other than Re by about a tenth.", "Spin–orbit coupling is left out, which can move the gradients at and beside Re. In our tests it moved some heavy elements' by next to nothing, and Bi's in Bi₂Se₃ by over half.", "The remaining notes are on the crystal's structure and ground state.", "The magnetic orders were compared without spin–orbit coupling, which is strong on Re, and can change which is lowest.", "r²SCAN can choose the wrong magnetic order, or give one to a crystal that really has none."], "caution": "The crystal's structure or ground state is in some doubt; see the notes after the results.", "values": {"sites": {"Li": {"Vzz_1e21_V_per_m2": 0.068, "asymmetry": 0.22, "isotope": "7Li", "quadrupole_coupling_size_MHz": 0.066, "highest_NQR_line_MHz": 0.033}, "La": {"Vzz_1e21_V_per_m2": -9.4, "asymmetry": 0.61, "isotope": "139La", "quadrupole_coupling_size_MHz": 46.8, "highest_NQR_line_MHz": 9.64}, "Re": {"Vzz_1e21_V_per_m2": -18.8, "asymmetry": 0.41, "isotope": "187Re", "quadrupole_coupling_size_MHz": 880, "highest_NQR_line_MHz": 256}, "O1": {"Vzz_1e21_V_per_m2": 3.81, "asymmetry": 0.73, "isotope": "17O", "quadrupole_coupling_size_MHz": 2.36, "highest_NQR_line_MHz": 0.652}, "O2": {"Vzz_1e21_V_per_m2": -2.52, "asymmetry": 0.74, "isotope": "17O", "quadrupole_coupling_size_MHz": 1.56, "highest_NQR_line_MHz": 0.431}, "O3": {"Vzz_1e21_V_per_m2": -2.44, "asymmetry": 0.38, "isotope": "17O", "quadrupole_coupling_size_MHz": 1.51, "highest_NQR_line_MHz": 0.442}}}, "structure": {"cell": {"a": 5.603, "b": 5.715, "c": 9.555, "beta": 125.19}, "sites": [["Li", "2a", 0, 0, 0], ["La", "4e", 0.2337, 0.0508, 0.747], ["Re", "2d", 0.5, 0, 0.5], ["O", "4e", 0.1653, 0.1995, 0.4541], ["O", "4e", 0.2637, 0.7224, 0.4551], ["O", "4e", 0.3449, 0.0192, 0.259]], "relaxed_in": "r²SCAN", "starting_structure": "a calculated one from the Materials Project"}, "ground_state": {"method": "r²SCAN", "program": "dft", "energy_above_hull_meV_per_atom": 35, "magnetic_order": "antiferromagnetic"}, "notes_on_the_results": {"notes": ["By Löwdin's projections, Re's d orbitals hold 4.82 electrons, and dxy + dx²−y² − (dxz + dyz)/2 − dz² is −0.47, with z along the axis of Vzz. These counts move charge from anions to cations, so they compare only between sites with like neighbours, and to about 0.03 electron. A positive imbalance makes Vzz more positive, but uneven p orbitals, which aren't counted, often outweigh it.", "The gradients are those of the magnetic state, whose order, uneven filling of the orbitals or slight distortion can give a site a gradient or an asymmetry that the structure's symmetry forbids. Where it makes a site's atoms differ, the largest is given. Vzz runs from −18.8 to −17.0 at Re and from −2.52 to −2.27 at O2. An NQR line leaves out the hyperfine field of that order, which would split it.", "The remaining notes are on the crystal's structure and ground state.", "Without a U, the gap in r²SCAN of a compound with moments on an open d shell can be several times too narrow."]}, "run_times": {"this_property": ["r²SCAN single point with electric field gradients (40 atoms, 96 k-points, spin-polarised, 800 eV cutoff): 3.1 min on 16 vCPUs (AMD EPYC).", "r²SCAN single point (40 atoms, 96 k-points, spin-polarised): 1.9 min on 16 vCPUs (AMD EPYC).", "Together these used 80 vCPU-minutes."]}}